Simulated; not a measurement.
{"formula": "ZnS", "space_group": "P6_3mc", "property": "the band gap in LAK, TASK, mTASK or HLE17, semilocal stand-ins for a hybrid", "method": {"name": "a meta-GGA made for gaps, starting from the crystal as relaxed in r²SCAN", "program": "VASP 6.6.1", "settings": {"functional": "mTASK"}, "run_in": "mTASK", "in_general": "Each meta-GGA is self-consistent on the ground state's structure and magnetic order, without spin–orbit coupling. In our tests against measured gaps, mean errors for s–p semiconductors and wide-gap insulators were: TASK +0.1 and −0.5 eV, mTASK +0.4 and +0.5, LAK −0.2 and −2.4, HLE17 −0.3 and −1.7, and r²SCAN −0.6 and −2.5. All were low for oxides with empty d shells, and TASK averaged −0.7 in oxides and fluorides. VASP gives the levels, and our own scripts find the band edges. Any check in GPAW calls Libxc through a wrapper of our own for LAK and HLE17, and makes some of its PAW files afresh."}, "values": {"band_gap_in_mTASK_in_eV": 4.13, "excess_of_the_least_direct_gap_over_the_band_gap_in_mTASK_in_eV": 0}, "structure": {"cell": {"a": 3.806, "c": 6.245}, "sites": [["Zn", "2b", "1/3", "2/3", 0], ["S", "2b", "1/3", "2/3", 0.3743]], "relaxed_in": "r²SCAN", "starting_structure": "a measured one from the Crystallography Open Database"}, "notes_on_the_results": {"notes": ["Band gap in mTASK, by VASP, on the structure that r²SCAN gave: 4.13 eV, direct, at Γ.", "Band gap in r²SCAN itself, by our DFT code in the ground state: 2.78 eV, direct, at Γ."]}, "run_times": {"this_calculation": ["VASP, mTASK ground state and band-edge search (4 atoms, 144 k-points): 44 s on 16 vCPUs (AMD EPYC)."]}}